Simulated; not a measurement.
{"formula": "CaLaPd", "space_group": "I4mm", "property": "core-level binding energy in X-ray photoemission", "of": {"line": "Pd 3d5/2"}, "method": {"name": "HSE06 without the valence electrons' spin–orbit coupling, with a core electron lifted to the Fermi level on one atom in a supercell of 27 atoms, and the valence electrons relaxed (ΔSCF)", "program": "dft", "known_error": "In our tests without moments, this calculation in HSE06 put 15 measured lines of elements past Ti too low by 0.4 to 2.8 eV, so only differences between one element's crystals should be set against measurements."}, "notes": ["The energies are the calculation's own, with no measured line to set their scale. In the supercell, the DFT code's search for a lower state of the electrons was off. Satellites, vibrations and surfaces are left out."], "structure": {"cell": {"a": 3.641, "c": 13.495}, "sites": [["Ca", "2a", 0, 0, 0], ["La", "2a", 0, 0, 0.2552], ["Pd", "2a", 0, 0, 0.6346]], "relaxed_in": "r²SCAN", "starting_structure": "a calculated one from the Alexandria database"}, "values": {"binding_energy_from_the_fermi_level_eV": 334.3, "counted_from": "the Fermi level"}, "ground_state": {"method": "r²SCAN", "program": "dft", "energy_above_hull_meV_per_atom": 89, "magnetic_order": "none"}, "notes_on_the_results": {"notes": ["The same calculation in plain r²SCAN gives 336.62 eV. Part of that difference is the core's own, and alike in all of the element's crystals."]}, "run_times": {"this_property": ["HSE06 single point (3 atoms, 243 k-points): 26 s on 16 vCPUs (Intel Xeon).", "HSE06 ΔSCF core-level binding energy from a ground state and a spin-polarised core-hole run (27 atoms, 3×3×3 k-mesh): 15 min on 32 vCPUs (Intel Xeon).", "r²SCAN single point (3 atoms, 243 k-points): 8 s on 4 vCPUs (Intel Xeon).", "r²SCAN ΔSCF core-level binding energy from a ground state and a spin-polarised core-hole run (27 atoms, 3×3×3 k-mesh): 9.0 min on 16 vCPUs (Intel Xeon).", "Together these used 10 vCPU-hours."]}}